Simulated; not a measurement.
{"formula": "Ni2Pt8Ge", "space_group": "C2/m", "property": "magnetic ground state among collinear orders", "method": {"name": "r²SCAN", "program": "dft", "known_error": "On metals of V to Ni other than oxides and halides in our tests, it told rightly whether a magnet has a net moment or is an antiferromagnet in 82 of 96, made strong magnets' net moments 14% too large on average, and gave moments to 13 of 22 that have no magnetic order. Its competing phases and elements may have used any of our builds. Put on one zero, their energies agreed within 0.13 meV per atom in nine of ten, but about one magnetic run in fifty ended in another state."}, "notes": ["The moments are spins alone, and a site's is that within a sphere whose radius is about 0.4 of its atom's shortest bond.", "A label such as Pt1 counts that element's sites, in the structure's order.", "The values with spin–orbit coupling rest on a further run, with no atom moved and the spins started along c. All the others leave it out.", "Moments that are too large can reverse the polarisation's sign, as they do in iron.", "In our tests r²SCAN made most magnetic metals' net moments too large, a few by over half. A weak moment can be several times too large, and even a large one may not be real."], "caution": "Some of these results are doubtful; see the notes after them.", "structure": {"cell": {"a": 13.884, "b": 3.949, "c": 6.032, "beta": 103.44}, "sites": [["Ni", "4i", 0.2779, 0, 0.3551], ["Pt", "4i", 0.0959, 0, 0.4625], ["Pt", "4i", 0.1772, 0, 0.9283], ["Pt", "4i", 0.3456, 0, 0.78], ["Pt", "4i", 0.4595, 0, 0.2545], ["Ge", "2a", 0, 0, 0]], "relaxed_in": "r²SCAN", "starting_structure": "a calculated one from the Alexandria database"}, "values": {"magnetic_order": "ferromagnetic", "kind_of_order_is_decided_in_this_method": true, "net_moment_μB_per_formula_unit": 3.62, "magnetisation_T": 0.26, "site_moments_μB": {"Ni": 1.1, "Pt1": 0.21, "Pt2": 0.19, "Pt3": 0.31, "Pt4": 0.1}, "spin_polarisation_at_fermi_level_percent": -20, "with_spin_orbit": {"sizes_of_spin_moments_μB": {"Ni": 1.05, "Pt": {"from": 0.08, "to": 0.27}}, "net_spin_moment_μB_per_formula_unit": 3.31}, "without_it_on_the_same_k_points": {"sizes_of_spin_moments_μB": {"Ni": 1.1, "Pt": {"from": 0.11, "to": 0.31}}, "net_spin_moment_μB_per_formula_unit": 3.66}, "list_of_orders": [{"order": "parallel spins", "energy_meV_per_magnetic_atom": 0}, {"order": "spins opposed in none of the Ni–Ni pairs at 2.86 Å, none at 4.61 Å and half at 6.01 Å", "energy_meV_per_magnetic_atom": 10.5}, {"order": "spins opposed in none of the Ni–Ni pairs at 2.86 Å, none at 4.61 Å and all at 6.01 Å", "energy_meV_per_magnetic_atom": 21}, {"order": "spins opposed in none of the Ni–Ni pairs at 2.86 Å, all at 4.61 Å and none at 6.01 Å", "energy_meV_per_magnetic_atom": 31}, {"order": "spins opposed in all of the Ni–Ni pairs at 2.86 Å, none at 4.61 Å and none at 6.01 Å", "energy_meV_per_magnetic_atom": 42}]}, "ground_state": {"method": "r²SCAN", "program": "dft", "energy_above_hull_meV_per_atom": 83}, "notes_on_the_results": {"notes": ["By their coarse meshes of k-points, the list's energies can be several meV off.", "The polarisation is averaged over about 0.1 eV, and is negative since it favours the minority spin.", "This is the lowest state found from 15 collinear starts. The list's distances and energies, per Ni, are from rougher runs with fewer k-points, on the structure relaxed from parallel spins. With the two compared states relaxed and with the full k-points, the best other state of short period (spins opposed in none of the pairs at 2.86 Å, none at 4.61 Å and all at 6.01 Å) lies 17.9 meV per Ni higher. An order that turns over less often, as with two layers up and two down, or unevenly, as with one spin in four, lies closer to parallel spins, at +9.1 meV per Ni with the full k-points, but isn't counted as the best other state. The list leaves out further states, from +42 up."]}}